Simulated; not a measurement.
{"formula": "MgCl2·10H2O", "space_group": "C2/m", "property": "relaxed structure and formation energy", "method": {"name": "r²SCAN+rVV10", "program": "dft", "known_error": "On molecular and organic crystals with hydrogen in our tests, none with a Hubbard U, it put 14 formation energies 0.1 eV per atom below their measured enthalpies, and made volumes 5% too small, on average. Its competing phases and elements may have used any of our builds. Put on one zero, their energies agreed within 0.13 meV per atom in nine of ten, but about one magnetic run in fifty ended in another state."}, "notes": ["A learned potential took the relaxation's first steps, and DFT finished it. No distortion of lower symmetry was looked for, except any that an order of spins or orbitals brings, so the crystal may be unstable against one.", "The hull is built from a list of measured and predicted phases of these elements, in the same method. Most of those were relaxed by a learned potential and then loosely by DFT, which in a few left the potential's cell as it was.", "The formation energy leaves out zero-point energy, which matters with so much hydrogen.", "The cohesive energy is relative to free atoms, and not to free molecules.", "A label such as O1 counts that element's sites, in the structure's order.", "The formation energy is relative to hcp Mg, O₂ molecules, H₂ molecules and Cl₂ molecules.", "Our list of phases has no other structure of this formula, so none was compared.", "In a crystal of molecules, the gap in r²SCAN+rVV10 was typically 35 to 45% narrower than by G₀W₀ in our tests."], "values": {"formation_energy_eV_per_atom": -1.204, "energy_above_hull_meV_per_atom": 1, "cohesive_energy_eV_per_atom": 3.62, "band_gap_eV": 5.59, "gap_is_direct": false, "least_direct_gap_eV": 5.61, "density_g_per_cm3": 1.66, "volume_Å3_per_atom": 8.34, "magnetic_order": "none", "dimensions_of_bonding": 0, "is_polar": false, "nearest_neighbours_Å": {"O–H": 0.97, "Mg–O": 2.06, "H–Cl": 2.1}, "neighbours": {"Mg": "6 O (2 at 2.06 and 4 at 2.08 Å) [MgO₆ octahedron, angles 86 to 94°]", "O1 and O3": "2 H at 0.97 to 0.98 Å (105 to 108° apart)", "O2 and O4": "2 H at 0.97 to 0.99 Å (101 to 105° apart) and 1 Mg at 2.06 to 2.08 Å", "H1": "1 O at 0.97 Å, facing 2 O at 2.26 Å (O–H···O 137°)", "H2 and H4": "1 O at 0.98 Å, facing 1 Cl at 2.10 to 2.24 Å (O–H···Cl 169 to 174°)", "H3 and H5": "1 O at 0.98 to 0.99 Å, facing 1 O at 1.75 to 1.77 Å (O–H···O 165 to 176°)", "H6": "1 O at 0.97 Å, facing 1 Cl at 2.38 Å (O–H···Cl 143°)", "Cl": "2 H at 2.10 Å (79° apart)"}, "lowest_mixture_of_other_formulas": [{"formula": "MgCl2·9H2O", "space_group": "C2/c", "share_of_atoms": 0.909, "formation_energy_eV_per_atom": -1.22, "structure_is_by_analogy": true}, {"formula": "H2O", "space_group": "R-3", "share_of_atoms": 0.091, "formation_energy_eV_per_atom": -1.067, "structure_is_from": "the Materials Project"}], "energy_above_that_mixture_meV_per_atom": 1}, "structure": {"cell": {"a": 10.521, "b": 7.475, "c": 7.856, "beta": 117.05}, "sites": [["Mg", "2a", 0, 0, 0], ["O", "4h", 0, 0.2428, 0.5], ["O", "4i", 0.0614, 0, 0.7861], ["O", "4i", 0.3903, 0, 0.0843], ["O", "8j", 0.1547, 0.1963, 0.1296], ["H", "4i", 0.3163, 0, 0.126], ["H", "4i", 0.4825, 0, 0.1989], ["H", "8j", 0.0472, 0.1016, 0.7], ["H", "8j", 0.0739, 0.3223, 0.4993], ["H", "8j", 0.1435, 0.3063, 0.0548], ["H", "8j", 0.1825, 0.2379, 0.2588], ["Cl", "4i", 0.296, 0, 0.5585]], "relaxed_in": "r²SCAN+rVV10", "before_relaxation": {"source": "a calculated one from the Materials Cloud three-dimensional crystals database, as copied in the data set Massive Atomic Diversity", "space_group": "C2/m", "cell": {"a": 10.855, "b": 7.329, "c": 7.973, "beta": 117.79}, "sites": [["Mg", "2a", 0, 0, 0], ["O", "4h", 0, 0.2384, 0.5], ["O", "4i", 0.0493, 0, 0.7792], ["O", "4i", 0.3795, 0, 0.085], ["O", "8j", 0.154, 0.2, 0.1245], ["H", "4i", 0.3053, 0, 0.1237], ["H", "4i", 0.4713, 0, 0.2015], ["H", "8j", 0.0387, 0.1048, 0.6932], ["H", "8j", 0.0728, 0.3211, 0.4994], ["H", "8j", 0.1444, 0.3096, 0.0431], ["H", "8j", 0.1749, 0.2538, 0.2483], ["Cl", "4i", 0.3158, 0, 0.5735]]}}, "notes_on_the_results": {"notes": ["The strongest bonds, judged by their lengths, form separate MgO₆H₁₂ and H₂O groups and single Cl atoms, and the shortest contact between those is O–H at 1.75 Å. Between atoms other than H it is O–O at 2.73 Å.", "The relaxed crystal is itself among the listed phases, one from OQMD.", "No moments survive from a start with parallel spins.", "The band gap is indirect, from the zone-boundary point k = (1, 0, 0) to Γ. The least direct gap lies at Γ. Here k is in the reciprocal axes of the conventional cell."]}, "run_times": {"relaxation_and_ground_state": ["The learned potential PET-MAD, first guess at the structure, which DFT may not use (33 atoms): 22 s on 4 vCPUs (AMD EPYC).", "r²SCAN+rVV10 single point (33 atoms, 36 k-points, spin-polarised): 8 s on 16 vCPUs (AMD EPYC).", "r²SCAN+rVV10 relaxation, 2 runs (33 atoms): 10 s (144 k-points, 2 steps) and 13 s (36 k-points, 9 steps) on 16 vCPUs (AMD EPYC).", "r²SCAN+rVV10 single point with band energies, 2 runs (33 atoms, 36 k-points): 4 s (bands at 10 k-points) and 10 s (bands at 79 k-points) on 16 vCPUs (AMD EPYC).", "Together these used 13 vCPU-minutes."]}}